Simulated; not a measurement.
{"formula": "Rh8Pt2Sn", "space_group": "C2/m", "property": "optical response and colour of a metal", "method": {"name": "r²SCAN", "program": "dft", "known_error": "In our tests on 21 metals, its reflectance near 633 nm missed the measured one by 4 percentage points in the median, but by 19 to 28 in copper, TiN and AuAl₂, and in an earlier test by 38 in VN."}, "notes": ["The spectrum is that of independent particles, without local fields or spin–orbit coupling. The free electrons' damping isn't calculated, but taken as 0.1 eV. The transitions between bands are smeared by 0.1 eV, and their lifetimes, which would smooth peaks and dips, are left out.", "A reflectance is a flat surface's at normal incidence, and the colour is that of its mirror reflection in daylight. They and ε are means over polarisations. The film is free-standing and has that mean ε, and the sunlight is AM1.5G. The sphere is far smaller than the wavelength, and a value for a range is a mean over photon energy.", "The lowest plasmon is taken as the first energy at which ε₁ rises through zero with an ε₂ under 2, or under 5 if that zero is sharp."], "values": {"unscreened_plasma_energy_of_free_electrons_eV": 3.82, "least_unscreened_plasma_energy_over_polarisations_eV": 3.38, "polarisation_of_plasmon_and_onset": "in the direction in which the crystal conducts best", "lowest_plasmon_eV": null, "interband_onset_eV": null, "reflectance_percent": {"450 nm": 72, "550 nm": 76, "633 nm": 79, "650 nm": 79}, "permittivity_at_633_nm": {"ε1": -28, "ε2": 29}, "interband_ε2": {"0.5 eV": 258, "0.75 eV": 147, "1 eV": 94, "1.25 eV": 62, "1.5 eV": 46, "2 eV": 27, "3 eV": 14, "5 eV": 4.9}, "plasmonic_quality_−ε1/ε2_at_633_nm": 0.98, "colour_CIELAB": {"L*": 90, "a*": 0, "b*": 4, "C*": 4}, "sunlight_absorbed_by_an_opaque_piece_percent": 21, "daylight_through_a_10_nm_film_percent": 14, "width_of_hyperbolic_range_eV": 0.0, "absorption_of_a_small_sphere_in_water_um2_per_um3": {"400 to 700 nm": 9.0, "700 to 1350 nm": 1.8}, "mean_interband_ε2_from_800_to_2500_nm": 108}, "structure": {"cell": {"a": 13.925, "b": 3.877, "c": 6.117, "beta": 105.19}, "sites": [["Rh", "4i", 0.0905, 0, 0.4561], ["Rh", "4i", 0.183, 0, 0.9128], ["Rh", "4i", 0.362, 0, 0.8154], ["Rh", "4i", 0.4554, 0, 0.279], ["Pt", "4i", 0.2751, 0, 0.3616], ["Sn", "2a", 0, 0, 0]], "relaxed_in": "r²SCAN", "starting_structure": "a calculated one from the Alexandria database"}, "ground_state": {"method": "r²SCAN", "program": "dft", "energy_above_hull_meV_per_atom": 34, "magnetic_order": "none"}, "notes_on_the_results": {"notes": ["The free electrons' plasma energy is 3.82 eV (4.3 along b, 3.7 at 43° from c and 3.4 at 28° from a). The plasmon is given for light polarised in the direction in which the crystal conducts best. That polarisation's ε₁ first rises through zero at 8.39 eV, but with an ε₂ of 3.0 that is too damped to count as a plasmon. With such a loss a zero counts only if its width is under a fifth of its energy, and this one's width is more than that energy. That polarisation has no plasmon up to 24 eV.", "For light polarised in the direction in which the crystal conducts best, the ε₂ of the transitions between bands is already over 1 at 0.3 eV, the lowest energy that is looked at, so no onset is given.", "At 633 nm, depending on the polarisation, the reflectance runs from 77 to 80%, a contrast of 3 points.", "The absorption of a small sphere of it in water has no strong, clear peak between 0.5 and 5 eV, but rises to 104 μm² per μm³ by 5 eV. The sphere's plasmon needs ε₁ near −3.5 and a small ε₂."]}, "run_times": {"this_property": ["r²SCAN single point with independent-particle optics (11 atoms, 432 k-points, 195 bands, k·p interpolation between the k-points): 2.1 min on 16 vCPUs (Intel Xeon)."]}}